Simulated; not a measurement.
{"formula": "Ca2GaNbO6", "space_group": "C2/m", "property": "Seebeck coefficient against doping and temperature", "of": {"carriers": "electrons"}, "method": {"name": "Boltzmann equation at a constant relaxation time, on r²SCAN's bands with spin–orbit coupling", "program": "The DFT code and BoltzTraP2 26.3.1", "known_error": "In our only tests with gaps over 1 eV in r²SCAN, on three oxides and TiCoSb, whose gaps reach 2.2 eV, it fell short of all 14 measured coefficients, typically by a third."}, "notes": ["BoltzTraP2 interpolated the bands from 248 k-points that symmetry leaves distinct, and misses further points near the edges by about 1 meV.", "Each mass is that of one parabolic band with as many electrons and the same conductivity or Seebeck coefficient.", "The values without an axis are for grains of all orientations side by side. In so low a symmetry the axes are the conductivity's principal ones, which are found anew at each doping and temperature.", "While one sign of carrier conducts, the coefficient depends on how the relaxation time changes with energy, and not on its length. The second set of values has scattering in proportion to the density of states, which in doped crystals missed measurements by more, nearly always falling short, and sometimes had the wrong sign.", "Doping only moves the Fermi level in the static crystal's bands, which is crude at 10²¹ per cm³. Phonon drag and polarons are left out, and whether the crystal can be so doped or so heated isn't calculated.", "The remaining notes are on the crystal's structure and ground state.", "In a wide-gap oxide of Ti, V, Nb, Ta, Mo or W, the gap in r²SCAN is typically 0 to 15% below the measured edge of absorption, by our tests."], "caution": "Some of these results are doubtful; see the notes after them.", "structure": {"cell": {"a": 9.423, "b": 5.478, "c": 5.475, "beta": 125.27}, "sites": [["Ca", "4i", 0.2511, 0, 0.7659], ["Ga", "2a", 0, 0, 0], ["Nb", "2d", 0, 0.5, 0.5], ["O", "4i", 0.2507, 0, 0.3411], ["O", "8j", 0.0492, 0.2491, 0.7998]], "relaxed_in": "r²SCAN", "starting_structure": "a calculated one from the Alexandria database"}, "values": {"net_doping_per_cm3": [1e+18, 1e+19, 1e+20, 1e+21], "seebeck_coefficient_microvolt_per_K": {"300 K": [-586, -392, -218, -94], "600 K": [-732, -534, -340, -170], "900 K": [-804, -606, -409, -222]}, "seebeck_coefficient_with_scattering_by_density_of_states_microvolt_per_K": {"300 K": [-458, -263, -98, -15], "600 K": [-605, -407, -216, -62], "900 K": [-692, -494, -298, -117]}, "seebeck_coefficient_by_axis_microvolt_per_K": {"best conducting": {"300 K": [-618, -423, -245, -110], "600 K": [-752, -554, -358, -180], "900 K": [-812, -614, -416, -225]}, "second": {"300 K": [-572, -377, -205, -84], "600 K": [-724, -526, -333, -169], "900 K": [-803, -605, -408, -223]}, "third": {"300 K": [-552, -356, -179, -46], "600 K": [-682, -485, -292, -131], "900 K": [-774, -576, -380, -202]}}, "conductivity_over_relaxation_time_1e18_per_ohm_m_s": {"300 K": [0.019, 0.19, 1.7, 12], "600 K": [0.012, 0.12, 1.1, 9.1], "900 K": [0.0075, 0.075, 0.74, 6.5]}, "conductivity_over_relaxation_time_by_axis_1e18_per_ohm_m_s": {"best conducting": {"300 K": [0.024, 0.24, 2.4, 21], "600 K": [0.018, 0.18, 1.8, 16], "900 K": [0.013, 0.13, 1.2, 11]}, "second": {"300 K": [0.02, 0.2, 1.7, 11], "600 K": [0.011, 0.11, 1.0, 8.1], "900 K": [0.0068, 0.068, 0.67, 5.9]}, "third": {"300 K": [0.014, 0.14, 1.1, 4.9], "600 K": [0.0058, 0.058, 0.54, 3.5], "900 K": [0.0031, 0.031, 0.3, 2.4]}}, "fermi_level_above_the_conduction_band_bottom_eV": {"300 K": [-0.1, -0.04, 0.03, 0.13], "600 K": [-0.29, -0.17, -0.05, 0.08], "900 K": [-0.53, -0.35, -0.17, 0.02]}, "conductivity_mass_in_electron_masses": {"300 K": [1.5, 1.5, 1.6, 2.3], "600 K": [2.4, 2.4, 2.5, 3.1], "900 K": [3.8, 3.8, 3.8, 4.3]}, "seebeck_mass_in_electron_masses": {"300 K": [2.1, 2.1, 2.4, 3.3], "600 K": [3.2, 3.2, 3.2, 3.7], "900 K": [3.7, 3.7, 3.7, 3.9]}, "highest_power_factor_over_relaxation_time_1e10_W_per_m_K2_s": {"300 K": 11, "600 K": 26, "900 K": 32}, "doping_at_that_power_factor_per_cm3": {"300 K": 6e+20, "600 K": 1e+21, "900 K": 1e+21}, "seebeck_coefficient_at_that_power_factor_microvolt_per_K": {"300 K": -118, "600 K": -170, "900 K": -222}, "gap_of_these_bands_eV": 4.0}, "ground_state": {"method": "r²SCAN", "program": "dft", "energy_above_hull_meV_per_atom": 18, "magnetic_order": "none"}, "notes_on_the_results": {"notes": ["The bands have a gap of 4.00 eV, against a gap of 4.01 eV without spin–orbit coupling.", "Within 0.3 eV of their bottom, the conduction bands have minima at the zone-boundary point k = (1, 0, 0) (one valley), at Γ (one valley, 0.04 eV higher), at the zone-boundary point k = (1, 0, 0) (one valley, 0.19 eV higher), at a point near k = (0.01, 0.35, −0.5) (2 valleys, 0.23 eV higher) and further off at other points. Here k is in the reciprocal axes of the conventional cell. Valleys with a barrier of under 15 meV between them count as one.", "The highest power factor is sought among the dopings of 10¹⁷ to 10²¹ per cm³ that give the coefficient the carriers' own sign, and leave the Fermi level within 0.5 eV of the gap. At 600 and 900 K it is still rising at one of those limits."]}, "run_times": {"this_property": ["r²SCAN+SOC single point with band energies, 2 runs (10 atoms, 72 k-points): 12 s (bands at 100 k-points) and 28 s (bands at 180 k-points) on 16 vCPUs (Intel Xeon).", "BoltzTraP2, band interpolation and Boltzmann transport (10 atoms, 11 bands, 248 irreducible k-points): 10 s on 4 vCPUs (AMD EPYC).", "BoltzTraP2, band interpolation and search for valleys (10 atoms, 11 bands, 248 irreducible k-points): 4 s on 4 vCPUs (AMD EPYC).", "Together these used 12 vCPU-minutes."]}}